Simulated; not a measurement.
{"formula": "BaIn2Sn2", "space_group": "I4/mmm", "property": "optical response and colour of a metal", "method": {"name": "r²SCAN", "program": "dft", "known_error": "In our tests on 21 metals, its reflectance near 633 nm missed the measured one by 4 percentage points in the median, but by 19 to 28 in copper, TiN and AuAl₂, and in an earlier test by 38 in VN."}, "notes": ["The spectrum is that of independent particles, without local fields or spin–orbit coupling. The free electrons' damping isn't calculated, but taken as 0.1 eV. The transitions between bands are smeared by 0.1 eV, and their lifetimes, which would smooth peaks and dips, are left out.", "A reflectance is a flat surface's at normal incidence, and the colour is that of its mirror reflection in daylight. They and ε are means over polarisations. The film is free-standing and has that mean ε, and the sunlight is AM1.5G. The sphere is far smaller than the wavelength, and a value for a range is a mean over photon energy.", "The lowest plasmon is taken as the first energy at which ε₁ rises through zero with an ε₂ under 2, or under 5 if that zero is sharp. The strongest peak of energy loss can lie far higher. Over 8 eV ε₁ often grazes zero, so the plasmon can be many eV wide, and another zero could have counted. Its energy hasn't been tested against measurement.", "The remaining notes are on the crystal's structure and ground state.", "Another structure of this formula, one from OQMD in space group I4/mmm too but with its atoms arranged differently, lies 38 meV per atom below the crystal.", "r²SCAN puts grey tin, the reference for Sn, about 0.1 eV per atom too far below white tin, the metal (against the real difference in Mehl et al., arXiv:2010.07168). So a metal's formation energy can be about 0.1 eV too high for each Sn atom, as our fit to measured intermetallics also finds, with a wide scatter. That changes its energy above the hull only where elemental Sn is a competing phase."], "values": {"unscreened_plasma_energy_of_free_electrons_eV": 4.76, "polarisation_of_plasmon_and_onset": "none, as they are those of the mean ε", "lowest_plasmon_eV": 10.9, "interband_onset_eV": null, "reflectance_percent": {"450 nm": 61, "550 nm": 64, "633 nm": 60, "650 nm": 59}, "permittivity_at_633_nm": {"ε1": -0.59, "ε2": 30}, "interband_ε2": {"0.5 eV": 33, "0.75 eV": 28, "1 eV": 29, "1.25 eV": 26, "1.5 eV": 25, "2 eV": 29, "3 eV": 15, "5 eV": 3.8}, "plasmonic_quality_−ε1/ε2_at_633_nm": 0.02, "colour_CIELAB": {"L*": 83, "a*": -2, "b*": 1, "C*": 3}, "sunlight_absorbed_by_an_opaque_piece_percent": 38, "daylight_through_a_10_nm_film_percent": 16, "width_of_hyperbolic_range_eV": 0.0, "absorption_of_a_small_sphere_in_water_um2_per_um3": {"400 to 700 nm": 12, "700 to 1350 nm": 5.1}, "mean_interband_ε2_from_800_to_2500_nm": 28}, "structure": {"cell": {"a": 4.953, "c": 13.062}, "sites": [["Ba", "2a", 0, 0, 0], ["In", "4d", 0, 0.5, 0.25], ["Sn", "4e", 0, 0, 0.3821]], "relaxed_in": "r²SCAN", "starting_structure": "a calculated one from the Alexandria database"}, "ground_state": {"method": "r²SCAN", "program": "dft", "energy_above_hull_meV_per_atom": 55, "magnetic_order": "none"}, "notes_on_the_results": {"notes": ["The free electrons' plasma energy is 4.76 eV (4.7 across c and 4.8 along c). The mean ε₁ first rises through zero at 1.34 eV, but with an ε₂ of 26 that is too damped to count as a plasmon. The lowest zero that is sharp, or has little loss, is the plasmon at 10.90 eV.", "The mean ε₂ of the transitions between bands is already over 1 at 0.3 eV, the lowest energy that is looked at, so no onset is given. A clear window, in which it stays under 1 just above the plasmon, is looked for only where the plasmon lies under 5 eV.", "At 633 nm, by axis, ε is 1.4 + 27i across c and −4.6 + 35i along c. Depending on the polarisation, it reflects 58% across c and 65% along c, a contrast of 7 points.", "The absorption of a small sphere of it in water has no strong, clear peak between 0.5 and 5 eV, but rises to 90 μm² per μm³ by 5 eV. The sphere's plasmon needs ε₁ near −3.5 and a small ε₂.", "From 1.73 eV to 2.03 eV, ε₁ is negative for one polarisation and positive for another, and that is the widest of several such stretches. But to count as hyperbolic it has to be larger in size than ε₂ in both, and no such range is 0.05 eV wide. Within that stretch it comes nearest at 1.91 eV, where ε is 2.7 + 27i across c and −3.2 + 35i along c."]}, "run_times": {"this_property": ["r²SCAN single point with independent-particle optics (5 atoms, 400 k-points, 200-point k-mesh for the optics, 82 bands, k·p interpolation between the k-points): 77 s on 4 vCPUs (Intel Xeon)."]}}